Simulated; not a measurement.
{"formula": "LiO3", "space_group": "Imm2", "property": "relaxed structure and formation energy", "method": {"name": "r²SCAN", "program": "dft", "known_error": "On oxides and halides in our tests, it missed measured formation enthalpies by 0.07 eV per atom and volumes by 1% on average. Its competing phases and elements may have used one too. Put on one zero, their energies agreed within 0.13 meV per atom in nine of ten, but about one magnetic run in fifty ended in another state."}, "notes": ["A learned potential took the relaxation's first steps, and DFT finished it. No distortion of lower symmetry was looked for, except any that an order of spins or orbitals brings, so the crystal may be unstable against one.", "The hull is built from a list of measured and predicted phases of these elements, in the same method. Most of those were relaxed by a learned potential and then loosely by DFT, which in a few left the potential's cell as it was.", "A label such as O1 counts that element's sites, in the structure's order.", "The formation energy is relative to bcc Li and O₂ molecules.", "Our list of phases has no other structure of this formula, so none was compared.", "Its gap is called direct or indirect in the zone of the magnetic cell, which is twice as large as the crystal's primitive cell and folds its bands.", "r²SCAN can choose the wrong magnetic order, or give one to a crystal that really has none."], "caution": "Some of these results are doubtful; see the notes after them.", "values": {"formation_energy_eV_per_atom": -0.66, "energy_above_hull_meV_per_atom": 118, "cohesive_energy_eV_per_atom": 3.18, "band_gap_eV": 1.46, "gap_is_direct": false, "least_direct_gap_eV": 1.63, "density_g_per_cm3": 2.35, "volume_Å3_per_atom": 9.71, "magnetic_order": "antiferromagnetic", "kind_of_order_is_decided_in_this_method": true, "net_moment_μB_per_formula_unit": 0.0, "dimensions_of_bonding": 3, "is_polar": true, "nearest_neighbours_Å": {"O–O": 1.34, "Li–O": 2.14}, "neighbours": {"Li": "8 O (6 at 2.14 to 2.23 and 2 at 2.69 to 2.72 Å) [4 more O at 2.87 Å]", "O1": "2 O at 1.34 Å (111° apart) and 2 Li at 2.69 and 2.72 Å", "O2": "1 O at 1.34 Å and 3 Li (2 at 2.14 and 1 at 2.23 Å)"}, "shortest_distances_of_other_pairs_Å": {"Li–Li": 2.9}, "lowest_mixture_of_other_formulas": [{"formula": "O2", "space_group": "C2/m", "share_of_atoms": 0.5, "formation_energy_eV_per_atom": -0.028, "structure_is_from": "the Materials Project"}, {"formula": "Li2O2", "space_group": "P6_3/mmc", "share_of_atoms": 0.5, "formation_energy_eV_per_atom": -1.528, "structure_is_from": "the Materials Project"}], "energy_above_that_mixture_meV_per_atom": 118}, "measured": ["Measured: volume 9.78 Å³/atom (diffraction)."], "structure": {"cell": {"a": 2.898, "b": 4.953, "c": 5.413}, "sites": [["Li", "2a", 0, 0, 0], ["O", "2a", 0, 0, 0.5024], ["O", "4d", 0, 0.2231, 0.6422]], "relaxed_in": "r²SCAN", "before_relaxation": {"source": "a calculated one from the Open Quantum Materials Database", "space_group": "Imm2", "cell": {"a": 2.693, "b": 5.009, "c": 5.247}, "sites": [["Li", "2a", 0, 0, 0], ["O", "2a", 0, 0, 0.4966], ["O", "4d", 0, 0.2215, 0.6448]]}}, "notes_on_the_results": {"notes": ["Through its 8 O, Li shares edges with 2 Li, and corners with 10 Li.", "Where a spin is spread over several atoms, as here, the gap in r²SCAN was typically about half of HSE06's in our tests."]}, "run_times": {"relaxation_and_ground_state": ["The learned potential PET-MAD, first guess at the structure, which DFT may not use (4 atoms): 14 s on 4 vCPUs (AMD EPYC).", "r²SCAN single point, 22 runs: from 5 s (4 atoms, 768 k-points, light settings) to 13 s (8 atoms, 480 k-points, spin-polarised) on 4 vCPUs (AMD EPYC), summing to 3.1 min.", "r²SCAN relaxation, 6 runs: from 6 s (8 atoms, 128 k-points, spin-polarised, 2 steps) to 18 s (4 atoms, 5,625 k-points, 8 steps) on 16 vCPUs (AMD EPYC), summing to 59 s.", "r²SCAN single point with band energies, 3 runs (8 atoms, 480 k-points, spin-polarised): from 8 s (bands at 60 k-points) to 30 s (bands at 214 k-points) on 16 vCPUs, summing to 46 s.", "Together these used 41 vCPU-minutes."]}}